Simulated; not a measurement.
{"title": "Dissociative adsorption, on bare α-Al₂O₃(0001): SiH₂(NHtBu)₂ dissociates at its bond to NHtBu", "sort": "dissociative adsorption", "process": "Steps of this sort occur in chemical vapour and atomic layer deposition. These molecules and this surface are one of many combinations that were calculated for comparison, and need not be a working process.", "equation": "SiH₂(NHtBu)₂ → SiH₂(NHtBu)* + NHtBu*", "notation": "A star marks what is bound to the surface. NHtBu is tert-butylamido.", "surface": "bare α-Al₂O₃(0001)", "molecules": ["SiH₂(NHtBu)₂, bis(tert-butylamino)silane (BTBAS)"], "series": [{"series": "on several surfaces: SiH₂(NHtBu)₂ dissociates at its bond to NHtBu", "what_changes": "the surface", "here": "bare α-Al₂O₃(0001)"}, {"series": "on bare α-Al₂O₃(0001): SiH₂L₂ dissociates at its bond to L", "what_changes": "the ligand L", "here": "NHtBu"}], "method": {"slab": "The slab was cut from the bulk crystal, with 4 Al–O₃–Al layers, of which the lowest is held. Its back is bare and relaxed. The cell has r²SCAN+rVV10's own lattice constants. For this record DFT relaxed all but the 35 held atoms of the slab's 140 (Al₅₆O₈₄), in a periodic cell of 12.58 by 12.58 Å at 120° (1.37 nm²) that is 27.5 Å high. Any DFT that went into making the slab beforehand, as for its lattice constants, was done in our DFT code, another plane-wave PAW code.", "dft": "Plane-wave PAW DFT in VASP 6.6.1, with a cutoff of 500 eV, the Γ point alone, Gaussian smearing of 0.01 eV and a dipole correction. Each gas is one molecule in a box, at the same cutoff. The PAW datasets are VASP's Al, C_GW_new, H_GW, N_GW_new, O_GW_new and Si, whose projectors are applied in real space on slabs. Structures were converged on r²SCAN+rVV10's own forces, to 0.03 eV/Å unless a doubt says otherwise, by our optimiser, in which a learned potential only chooses the next point. Each energy is then a single point from a fresh start, with its total moment held at a whole number. Where a closed shell on a slab had orbitals that polarise easily, or a narrow gap, a start with opposed moments was tried too, and a triplet if that won, if the gap was narrow or, in r²SCAN+rVV10, if one atom had filled and empty levels close together. A molecule with a small gap was tried at other total moments. Other methods began from r²SCAN+rVV10's moments, and on a slab kept an open shell's total. The lowest state is given, and that search can miss a lower one. The values in HSE06-D3(BJ), rev-vdW-DF2 and RPBE are such single points on r²SCAN+rVV10's structures, and not those methods' own minima or saddles. RPBE has no dispersion term, so can put a state that dispersion binds, as it does a large adsorbed molecule, far too high. Short launches in RPBE start each run, seed its spins, and print the charges of r²SCAN+rVV10's orbitals, which they then hold still. Their energies and forces, of which VASP can warn, aren't used.", "search": "Paths were searched with the potential PET-MAD (PET-MAD-S 1.6, learned from r²SCAN without spin), with D3(BJ) added. From 6 choices of reacting atoms it relaxed 235 poses with the bonds half made, tried to climb from 36 of them to saddles, and drove the bonds from 20 other starts, and found 16 paths, repeats included. The choices were of these sorts: with the molecule's Si brought to an O atom bonded to three Al, and its N to an Al atom bonded to three O, across the bond between those; with the molecule's Si brought to an O atom bonded to three Al, and its N to an Al atom bonded to three O. A second learned potential made 159 further searches for saddles and relaxed 200 poses of the adsorbed gas. The path that is given began as the second potential's proposal. 2 of the lowest paths were then tried in DFT. The record gives one that runs downhill from the gas if there is one, and otherwise the lowest, preferring those without side reactions. Each saddle has a negative curvature in DFT, and was followed down on both sides. A lower path, or another reaction altogether, may exist. Any barrier between the gas and the path's start wasn't searched for in DFT.", "zero_point_terms": "They are harmonic, from the vibrations of 16 atoms at and around the reacting bonds, with all the others held. Each is for r²SCAN+rVV10's own states, and needn't suit a method whose value is between others. None is given for a value whose free molecule isn't wholly among those atoms. DFT's are from central differences of 0.03 Å, which soften the turning of an X–H, so that a free H₂'s or HF's reads up to about 200i cm⁻¹. "}, "known_errors": ["This sort of step missed our check against measurements. Against 2 measured activation energies of water's and methanol's sticking on Si(001), with zero-point terms added, r²SCAN+rVV10 was off by 0.45 eV on average (123% of their mean size), and too low in each. On the same structures the error was 0.27 eV (74%) in HSE06-D3(BJ), 0.33 eV (92%) in rev-vdW-DF2, 0.15 eV (40%) in RPBE. An apparent activation energy of sticking is only a rough measure of the saddle's energy from the gas. No precursor was checked. These checks, and any counts of repeated searches, are from calculations in our DFT code, another code. On our DFT code's structures for 81 cases, VASP's barriers and energies differed from that code's by a mean 0.016 eV in r²SCAN+rVV10 (1.4% of their mean size), by 0.009 eV or less in HSE06-D3(BJ) and RPBE (under 1%), and by 0.031 eV in rev-vdW-DF2 (3%). In the 38 quickest of 64 cases that were repeated whole, r²SCAN+rVV10's values differed by a median 0.013 eV (1%). But three of those searches ended with another path or site, and had values up to fourfold, or 1.5 eV, apart.", "In 97 random steps of this kind, searched with one potential, a second search with twice the tries found a path more than 0.1 eV lower, or one with no barrier, in 16, where barriers averaged 0.9 eV. Three slower ones hadn't ended, and neither search can find a mechanism that wasn't among its routes.", "In our DFT code, a finer k-mesh moved barriers and reaction energies by under 0.01 eV on average (under 1%), and by 0.17 eV at most.", "Energies are electronic ones, extrapolated to no smearing, with no zero-point, thermal or entropy terms and no spin–orbit coupling. They hold for this slab and coverage, and the slab's size wasn't varied for this case."], "doubts": ["Some of these results are doubtful; see the notes after them."], "reacting_bonds": {"site_and_mechanism": "with the molecule's Si brought to an O atom bonded to three Al, and its N to an Al atom bonded to three O", "bonds_to_form": ["Si141–O125", "N163–Al134"], "bonds_to_break": ["Si141–N163"]}, "outcome": "Two saddles were found on the path.", "values": [{"quantity": "barrier", "definition": "The energy of saddle 2 less that of intermediate 1. It's the path's largest rise from a minimum to a later saddle.", "eV": {"r²SCAN+rVV10": 0.72, "HSE06-D3(BJ)": 0.73, "rev-vdW-DF2": 0.65, "RPBE": 0.57}, "agreement": "The slab's 3 methods with dispersion span 0.08 eV, or 11% of r²SCAN+rVV10's value.", "zero_point_term_to_add_eV": {"r²SCAN+rVV10": -0.06}}, {"quantity": "saddle's energy from the gas", "definition": "The energy of saddle 1 less that of the reactants apart. It's negative where the saddle lies below the gas's level.", "eV": {"r²SCAN+rVV10": -2.51, "HSE06-D3(BJ)": -2.76, "rev-vdW-DF2": -2.34, "RPBE": -0.47}, "agreement": "The slab's 3 methods with dispersion agree on the sign, and span 0.42 eV, or 17% of r²SCAN+rVV10's value. RPBE, without dispersion, has the same sign as r²SCAN+rVV10."}, {"quantity": "reverse barrier, with further reactions", "definition": "The energy of saddle 1 less that of the path's end. It's the largest such rise on the way back from the path's end. It isn't that of the equation as written, since other bonds have changed too (in the path's end, Al104–Si141, O118–Si141, O132–Si141 and Al139–H142 formed, and Si141–H142 parted).", "eV": {"r²SCAN+rVV10": 1.02, "HSE06-D3(BJ)": 1.0, "rev-vdW-DF2": 1.03, "RPBE": 1.11}, "agreement": "The slab's 3 methods with dispersion span 0.03 eV, or 3% of r²SCAN+rVV10's value.", "zero_point_term_to_add_eV": {"r²SCAN+rVV10": 0.03}}, {"quantity": "adsorption energy", "definition": "The energy of intermediate 1 less that of the reactants apart. It's negative where the gas binds. The value includes a change of the surface's own, in which Al104–O132 parted. But that state lies past the path's highest saddle, so it isn't the one in which the gas first binds. Only places near the reacting sites were searched.", "eV": {"r²SCAN+rVV10": -3.23, "HSE06-D3(BJ)": -3.49, "rev-vdW-DF2": -3.04, "RPBE": -1.27}, "agreement": "The slab's 3 methods with dispersion agree on the sign, and span 0.45 eV, or 14% of r²SCAN+rVV10's value. RPBE, without dispersion, has the same sign as r²SCAN+rVV10."}, {"quantity": "reaction energy, with further reactions", "definition": "The energy of the path's end less that of the reactants apart. It's negative where the step releases energy. The product is the minimum in which this path ends, and may not be the lowest. It isn't that of the equation as written, since other bonds have changed too (in the path's end, Al104–Si141, O118–Si141, O132–Si141 and Al139–H142 formed, and Si141–H142 parted).", "eV": {"r²SCAN+rVV10": -3.53, "HSE06-D3(BJ)": -3.76, "rev-vdW-DF2": -3.38, "RPBE": -1.58}, "agreement": "The slab's 3 methods with dispersion agree on the sign, and span 0.38 eV, or 11% of r²SCAN+rVV10's value. RPBE, without dispersion, has the same sign as r²SCAN+rVV10."}, {"quantity": "reaction energy to the lowest product found", "definition": "The same equation's energy, to the lowest product of a separate search over sites and conformers, which a learned potential proposed and DFT relaxed. No path to that product was calculated. This case's series take this value. Its route or site, before it relaxed: with the molecule's Si brought to an O atom bonded to three Al, and its N to an Al atom bonded to three O. In it O125 is bonded to Si141, Al138, Al111 and Al104; Al134 is bonded to O121, O113, O132 and N163; Si141 is bonded to H143, H142, O125 and N148; N163 is bonded to H173, C160 and Al134. The surface has also rebuilt (O82–Al138, O89–Al138 and O97–Al138 formed), which the value includes.", "eV": {"r²SCAN+rVV10": -3.01, "HSE06-D3(BJ)": -3.25, "rev-vdW-DF2": -2.78, "RPBE": -1.03}, "agreement": "The slab's 3 methods with dispersion agree on the sign, and span 0.47 eV, or 16% of r²SCAN+rVV10's value. RPBE, without dispersion, has the same sign as r²SCAN+rVV10."}], "rate_constants": {"about": "log₁₀ of rates in s⁻¹ over one saddle at one site, by harmonic transition-state theory. Each takes its method's energies, and r²SCAN+rVV10's quantum vibrations of the atoms that the zero-point terms cover, with those under 50 cm⁻¹ raised to that. The spread is that of the methods with dispersion. It isn't the whole error, since tunnelling, other paths, anharmonic motion and the other atoms' entropy are left out. None is given where a barrier is too low for the theory, or from a molecule that the method binds by under 3kT. They haven't been checked against measurements, and aren't rates of growth or etching.", "tables": [{"of": "From intermediate 1 over saddle 2. The molecule can desorb instead, so this doesn't rank gases by how readily they react.", "rates": [{"celsius": 100, "log10_per_second": {"r²SCAN+rVV10": 4.0, "HSE06-D3(BJ)": 3.9, "rev-vdW-DF2": 5.0, "RPBE": 6.1}, "spread_in_decades": 1.1}, {"celsius": 200, "log10_per_second": {"r²SCAN+rVV10": 6.0, "HSE06-D3(BJ)": 5.9, "rev-vdW-DF2": 6.8, "RPBE": 7.6}, "spread_in_decades": 0.9}, {"celsius": 300, "log10_per_second": {"r²SCAN+rVV10": 7.3, "HSE06-D3(BJ)": 7.2, "rev-vdW-DF2": 7.9, "RPBE": 8.6}, "spread_in_decades": 0.7}, {"celsius": 400, "log10_per_second": {"r²SCAN+rVV10": 8.2, "HSE06-D3(BJ)": 8.1, "rev-vdW-DF2": 8.8, "RPBE": 9.3}, "spread_in_decades": 0.7}]}]}, "notes": ["HSE06-D3(BJ)'s exact exchange is on VASP's coarser grid (PRECFOCK = Fast). "], "states": {"about": "All of these are r²SCAN+rVV10's, unless a key names another method. An atom's number is its place in the cell, and a bonded neighbour is any atom within about 1.3 times the sum of the covalent radii, which at a saddle can be a mere contact. Energies count from the surface before the step, with any arriving gas far away. An imaginary wavenumber is from DFT's curvature along a direction that the optimiser's model gave, so its size is roughly a lower limit. Stiff vibrations are the harmonic ones above 1300 cm⁻¹, of the atoms around the reacting bonds alone. A slab's gap and edges are those of the whole thin slab at its k-points, surface states and underside included, so they aren't the material's own. Where a molecule has no bound empty level, its LUMO is a state of its box. The dipole is the whole cell's, and is positive where its positive end is on top. Bader's charges are from VASP's smooth valence density, in basins that critic2 found, and in tests lay up to 0.23 e from those of our DFT code (about 6% of Si's, and 10% of H's). ", "in_order": [{"state": "the surface before the step", "is": "a minimum", "bonded_neighbours_Å": {"O125": "Al138 1.69, Al111 1.80, Al104 1.89", "Al134": "O113 1.69, O121 1.69, O132 1.69, Al71 3.17"}, "bader_charges_e": {"O125": -1.64, "Al134": 2.45}, "gap_eV": {"r²SCAN+rVV10": 5.36, "HSE06-D3(BJ)": 6.16}, "band_edges_from_the_vacuum_eV": {"r²SCAN+rVV10": {"highest_filled": -6.7, "lowest_empty": -1.34}, "HSE06-D3(BJ)": {"highest_filled": -7.43, "lowest_empty": -1.27}}, "dipole_e_Å": -0.02}, {"state": "the arriving gas", "is": "a molecule of SiC₈H₂₂N₂", "lengths_Å": {"Si141–N163": 1.72}, "stiff_vibrations_per_cm": [1345, 1380, 2179, 2208, 3523, 3541], "bonded_neighbours_Å": {"Si141": "H142 1.48, H143 1.49, N148 1.71, N163 1.72", "N163": "H173 1.01, C160 1.47, Si141 1.72"}, "bader_charges_e": {"Si141": 2.87, "N163": -1.59}, "homo_lumo_gap_eV": {"r²SCAN+rVV10": 5.12, "HSE06-D3(BJ)": 5.51}}, {"state": "the path's start", "is": "a minimum", "energy_eV": -2.78, "lengths_Å": {"Si141–O125": 3.23, "N163–Al134": 2.02, "Si141–N163": 1.84}, "stiff_vibrations_per_cm": [1329, 2239, 2387, 3327, 3328], "bonded_neighbours_Å": {"O125": "Al138 1.71, Al111 1.77, Al104 1.88", "Al134": "O113 1.72, O121 1.73, O132 1.73, N163 2.02", "Si141": "H142 1.45, H143 1.48, N148 1.80, N163 1.84", "N163": "H173 1.03, C160 1.53, Si141 1.84, Al134 2.02"}, "bader_charges_e": {"O125": -1.65, "Al134": 2.46, "Si141": 2.81, "N163": -1.62, "sum over the atoms from the gas": 0.04}, "gap_eV": {"r²SCAN+rVV10": 5.09, "HSE06-D3(BJ)": 5.68}, "dipole_e_Å": 0.82, "other_bonds_since_the_reactants": "Al138–N148 formed"}, {"state": "saddle 1", "is": "a saddle", "energy_eV": -2.51, "lengths_Å": {"Si141–O125": 3.07, "N163–Al134": 1.9, "Si141–N163": 1.91}, "angles_deg": {"N163–Si141–O125": 131, "Si141–N163–Al134": 97}, "stiff_vibrations_per_cm": [1321, 2151, 2332, 3364, 3389], "bonded_neighbours_Å": {"O125": "Al138 1.73, Al111 1.78, Al104 1.85", "Al134": "O113 1.71, O121 1.72, O132 1.81, N163 1.90", "Si141": "H142 1.46, H143 1.49, N148 1.88, N163 1.91, O132 2.03", "N163": "H173 1.02, C160 1.51, Al134 1.90, Si141 1.91"}, "bader_charges_e": {"O125": -1.65, "Al134": 2.46, "Si141": 2.85, "N163": -1.6, "sum over the atoms from the gas": 0.02}, "gap_eV": {"r²SCAN+rVV10": 5.05, "HSE06-D3(BJ)": 5.67}, "dipole_e_Å": 0.48, "other_bonds_since_the_reactants": "O132–Si141 and Al138–N148 formed"}, {"state": "intermediate 1", "is": "a minimum", "energy_eV": -3.23, "lengths_Å": {"Si141–O125": 3.19, "N163–Al134": 1.88, "Si141–N163": 2.03}, "stiff_vibrations_per_cm": [1305, 1365, 2178, 2230, 3402, 3419], "bonded_neighbours_Å": {"O125": "Al138 1.74, Al111 1.78, Al104 1.84", "Al134": "O113 1.71, O121 1.71, O132 1.85, N163 1.88", "Si141": "H142 1.48, H143 1.48, O132 1.73, N148 1.99, N163 2.03", "N163": "H173 1.02, C160 1.50, Al134 1.88, Si141 2.03"}, "bader_charges_e": {"O125": -1.65, "Al134": 2.46, "Si141": 2.88, "N163": -1.58, "sum over the atoms from the gas": 0.03}, "gap_eV": {"r²SCAN+rVV10": 4.77, "HSE06-D3(BJ)": 5.42}, "dipole_e_Å": 0.37, "other_bonds_since_the_reactants": "O132–Si141 and Al138–N148 formed, and Al104–O132 parted"}, {"state": "saddle 2", "is": "a saddle", "energy_eV": -2.51, "lengths_Å": {"Si141–O125": 2.29, "N163–Al134": 1.8, "Si141–N163": 3.45}, "angles_deg": {"N163–Si141–O125": 141, "Si141–N163–Al134": 62}, "stiff_vibrations_per_cm": [1358, 2186, 2296, 3409, 3501], "bonded_neighbours_Å": {"O125": "Al138 1.77, Al111 1.85, Al104 1.92", "Al134": "O113 1.73, O121 1.74, O132 1.96, N163 1.80", "Si141": "H143 1.47, H142 1.48, O132 1.72, N148 1.85", "N163": "H173 1.01, C160 1.46, Al134 1.80"}, "bader_charges_e": {"O125": -1.65, "Al134": 2.46, "Si141": 2.87, "N163": -1.55, "sum over the atoms from the gas": 0.01}, "gap_eV": {"r²SCAN+rVV10": 3.08, "HSE06-D3(BJ)": 3.85}, "dipole_e_Å": 0.11, "other_bonds_since_the_reactants": "O132–Si141 and Al138–N148 formed, and Al71–Al134 and Al104–O132 parted"}, {"state": "the path's end", "is": "a minimum", "energy_eV": -3.53, "lengths_Å": {"Si141–O125": 1.82, "N163–Al134": 1.82, "Si141–N163": 3.42}, "stiff_vibrations_per_cm": [1308, 1381, 1513, 2268, 3376, 3508], "bonded_neighbours_Å": {"O125": "Si141 1.82, Al138 1.84, Al111 1.88, Al104 2.01", "Al134": "O113 1.74, O121 1.76, O132 1.92, N163 1.82", "Si141": "H143 1.47, H142 1.79, O132 1.79, O125 1.82, O118 1.83, N148 1.92, Al104 2.67", "N163": "H173 1.01, C160 1.47, Al134 1.82"}, "bader_charges_e": {"O125": -1.68, "Al134": 2.47, "Si141": 3.0, "N163": -1.52, "sum over the atoms from the gas": 0.08}, "gap_eV": {"r²SCAN+rVV10": 3.23, "HSE06-D3(BJ)": 4.07}, "dipole_e_Å": 0.1, "other_bonds_since_the_reactants": "O118–Si141, O132–Si141, Al138–N148 and Al139–H142 formed, and Si141–H142 parted"}]}, "structures": {"about": "Positions in Å of the reacting groups and the atoms that hold them, with the vacuum along +z. The slab is periodic in its plane, so two bonded atoms may be printed a cell apart. The minima and saddles are r²SCAN+rVV10's.", "the path's start": "Al104 10.78 2.06 11.44; Al111 8.10 1.54 11.75; O113 14.98 2.01 12.62; O118 10.56 3.55 12.59; O121 13.20 4.20 12.63; O125 9.61 1.13 12.57; O132 12.15 1.50 12.61; Al134 13.42 2.56 13.12; Al138 9.96 -0.46 13.10; Al139 8.97 4.15 12.61; Si141 11.28 1.66 15.30; H142 10.37 2.55 14.61; H143 11.05 1.79 16.75; C144 10.22 -2.35 15.55; C145 10.35 -0.93 16.08; C146 11.27 -0.96 17.30; C147 8.97 -0.37 16.42; N148 10.92 -0.08 14.95; H149 9.88 -3.01 16.35; H150 9.49 -2.43 14.73; H151 11.17 -2.73 15.17; H152 11.37 0.02 17.77; H153 10.85 -1.64 18.05; H154 12.26 -1.34 17.04; H155 8.50 -1.00 17.19; H156 8.32 -0.37 15.55; H157 9.03 0.65 16.82; H158 11.75 -0.55 14.58; C159 13.69 2.24 17.48; C160 14.12 2.11 16.02; C161 14.62 0.70 15.72; C162 15.20 3.15 15.72; N163 12.95 2.40 15.08; H164 13.22 3.20 17.68; H165 13.00 1.45 17.79; H166 14.58 2.16 18.12; H167 13.85 -0.04 15.92; H168 14.95 0.60 14.69; H169 15.47 0.48 16.38; H170 14.82 4.16 15.90; H171 15.55 3.09 14.69; H172 16.05 2.98 16.38; H173 12.71 3.39 15.24", "saddle 1": "Al104 10.72 2.08 11.40; Al111 8.09 1.53 11.74; O113 15.02 2.00 12.60; O118 10.56 3.54 12.56; O121 13.21 4.20 12.58; O125 9.62 1.12 12.54; O132 12.16 1.45 12.97; Al134 13.53 2.61 13.16; Al138 9.94 -0.48 13.08; Al139 8.98 4.14 12.70; Si141 11.54 1.55 14.90; H142 10.49 2.53 14.65; H143 11.52 1.49 16.39; C144 9.42 -2.03 15.68; C145 10.05 -0.68 16.06; C146 11.00 -0.93 17.24; C147 8.95 0.31 16.41; N148 10.79 -0.18 14.83; H149 8.97 -2.48 16.57; H150 8.64 -1.92 14.92; H151 10.17 -2.72 15.29; H152 11.48 -0.02 17.59; H153 10.44 -1.37 18.06; H154 11.78 -1.65 16.95; H155 8.33 -0.10 17.21; H156 8.31 0.49 15.54; H157 9.36 1.27 16.75; H158 11.55 -0.85 14.65; C159 13.79 2.46 17.46; C160 14.24 2.17 16.03; C161 14.56 0.69 15.85; C162 15.48 3.02 15.73; N163 13.17 2.54 15.03; H164 13.51 3.52 17.57; H165 12.93 1.85 17.75; H166 14.61 2.26 18.15; H167 13.69 0.07 16.09; H168 14.88 0.48 14.82; H169 15.37 0.40 16.53; H170 15.23 4.09 15.77; H171 15.88 2.81 14.74; H172 16.26 2.82 16.47; H173 12.83 3.47 15.29", "saddle 2": "Al104 10.72 2.11 11.29; Al111 8.10 1.53 11.75; O113 15.01 2.00 12.56; O118 10.56 3.51 12.54; O121 13.21 4.18 12.57; O125 9.70 1.11 12.57; O132 12.18 1.54 13.08; Al134 13.70 2.74 13.42; Al138 9.88 -0.59 13.04; Al139 8.99 4.14 12.74; Si141 11.04 1.57 14.37; H142 9.91 2.48 14.65; H143 11.95 1.84 15.49; C144 9.45 -1.77 16.30; C145 9.51 -0.27 16.02; C146 10.07 0.47 17.23; C147 8.12 0.24 15.66; N148 10.42 -0.11 14.82; H149 8.77 -1.97 17.14; H150 9.08 -2.32 15.42; H151 10.44 -2.16 16.56; H152 10.07 1.55 17.07; H153 9.45 0.26 18.10; H154 11.09 0.16 17.45; H155 7.46 0.14 16.53; H156 7.68 -0.34 14.84; H157 8.13 1.29 15.36; H158 11.25 -0.68 15.00; C159 14.22 2.56 17.53; C160 14.81 2.35 16.13; C161 14.77 0.86 15.78; C162 16.28 2.81 16.13; N163 14.04 3.09 15.14; H164 14.23 3.62 17.79; H165 13.18 2.22 17.55; H166 14.78 2.01 18.29; H167 13.74 0.49 15.80; H168 15.18 0.68 14.78; H169 15.35 0.28 16.51; H170 16.34 3.88 16.38; H171 16.70 2.69 15.13; H172 16.88 2.26 16.85; H173 13.97 4.08 15.39", "the path's end": "Al104 10.75 2.10 11.11; Al111 8.06 1.57 11.68; O113 15.01 2.01 12.57; O118 10.52 3.46 12.54; O121 13.20 4.16 12.59; O125 9.68 1.22 12.56; O132 12.11 1.60 12.81; Al134 13.61 2.64 13.39; Al138 9.93 -0.50 13.16; Al139 8.93 4.07 13.09; Si141 10.70 2.12 13.78; H142 9.31 3.02 14.44; H143 11.44 2.91 14.77; C144 9.94 -1.01 16.61; C145 9.67 0.38 16.04; C146 10.11 1.45 17.03; C147 8.18 0.51 15.71; N148 10.46 0.49 14.76; H149 9.37 -1.17 17.53; H150 9.64 -1.79 15.89; H151 11.00 -1.14 16.84; H152 9.86 2.45 16.67; H153 9.61 1.30 17.99; H154 11.19 1.40 17.19; H155 7.60 0.43 16.63; H156 7.85 -0.28 15.03; H157 7.96 1.48 15.24; H158 11.42 0.23 15.01; C159 14.53 2.32 17.51; C160 14.95 2.26 16.04; C161 15.48 0.85 15.74; C162 16.07 3.28 15.81; N163 13.78 2.52 15.20; H164 14.14 3.32 17.76; H165 13.74 1.59 17.71; H166 15.37 2.11 18.18; H167 14.73 0.10 16.01; H168 15.69 0.74 14.68; H169 16.39 0.64 16.31; H170 15.69 4.30 15.98; H171 16.43 3.22 14.77; H172 16.92 3.11 16.48; H173 13.13 3.11 15.72"}, "notes_on_the_results": {"doubts": ["By the path's end, Al104–Si141, O118–Si141, O132–Si141 and Al139–H142 formed, and Si141–H142 parted too. The equation doesn't show that, and the energies include it."]}, "run_times": ["search for the step's paths with the learned potential PET-MAD and D3(BJ) (173 atoms): 9,620 s on 16 vCPUs (AMD EPYC).", "first guesses at the step's saddles with the learned potential PET-MAD and D3(BJ) (173 atoms): 706 s on 16 vCPUs (AMD EPYC).", "searches for saddles and their ends with a learned potential, and not DFT, 3 runs (173 atoms): 40 to 359 s each on one shared H100.", "turning groups about their bonds, with no energies: 3 s on 4 vCPUs (AMD EPYC).", "relaxations with a learned potential, and not DFT, 2 runs (173 atoms): 40 to 53 s each on one shared H100.", "checks of the proposed structures with the learned potential PET-MAD and D3(BJ), 2 runs (173 atoms): 28 to 273 s each on 8 vCPUs (AMD EPYC, Intel Xeon).", "r²SCAN+rVV10 relaxation in VASP, with the learned potential PET-MAD choosing the steps, 8 runs (140 to 173 atoms): 383 to 1,406 s each on 32 vCPUs (AMD EPYC, Intel Xeon).", "r²SCAN+rVV10 single point in VASP, after a rough start in RPBE, 13 runs (140 to 173 atoms): 331 to 440 s each on 32 vCPUs (AMD EPYC, Intel Xeon).", "r²SCAN+rVV10 relaxation of a molecule in VASP, with the learned potential PET-MAD choosing the steps, 2 runs (33 atoms): 459 to 2,503 s each on 8 vCPUs (AMD EPYC).", "r²SCAN+rVV10 single point of a molecule in VASP, after a rough start in RPBE (33 atoms): 385 s on 8 vCPUs (AMD EPYC).", "r²SCAN+rVV10 search for saddles and their ends in VASP, with the learned potential PET-MAD choosing the steps (173 atoms): 11,623 s on 32 vCPUs (Intel Xeon).", "search for the lowest product with the learned potential PET-MAD and D3(BJ) (173 atoms): 985 s on 16 vCPUs (AMD EPYC).", "rev-vdW-DF2 single point in VASP, after a rough start in RPBE, 7 runs (140 to 173 atoms): 230 to 881 s each on 16 vCPUs (AMD EPYC, Intel Xeon).", "RPBE single point in VASP, after a rough start in RPBE, 7 runs (140 to 173 atoms): 179 to 388 s each on 16 vCPUs (AMD EPYC, Intel Xeon).", "HSE06-D3(BJ) single point in VASP, after a rough start in RPBE, 7 runs (140 to 173 atoms): 577 to 1,202 s each on 32 vCPUs (AMD EPYC, Intel Xeon).", "rev-vdW-DF2 single point of a molecule in VASP, after a rough start in RPBE (33 atoms): 159 s on 8 vCPUs (Intel Xeon).", "RPBE single point of a molecule in VASP, after a rough start in RPBE (33 atoms): 87 s on 8 vCPUs (Intel Xeon).", "HSE06-D3(BJ) single point of a molecule in VASP, after a rough start in RPBE (33 atoms): 122 s on 8 vCPUs (Intel Xeon).", "r²SCAN+rVV10 force constants by finite differences in VASP, 6 runs (140 to 173 atoms): 5,363 to 14,302 s each on 32 vCPUs (AMD EPYC, Intel Xeon).", "r²SCAN+rVV10 force constants by finite differences in VASP (33 atoms): 5,852 s on 8 vCPUs (AMD EPYC)."]}